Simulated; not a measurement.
{"formula": "AgBiOTe", "space_group": "P4/nmm", "property": "refractive index and optical absorption", "method": {"name": "r²SCAN by independent particles, moved to HSE06's gap, without excitons, local fields, phonons or spin–orbit coupling", "program": "dft", "known_error": "In our test on PbTe, whose gap spin–orbit coupling nearly closes, this method falsely made it a solar cell of 28% efficiency."}, "notes": ["If p, d or f levels of Bi and Te form a band edge, spin–orbit coupling mixes them, which can brighten a weak or forbidden transition, though not one that parity forbids, and can shrink the spread between polarisations.", "The onsets share the error of HSE06's gap. In our tests on 56 compounds of Tl, Pb or Bi, HSE06 without spin–orbit coupling missed the measured gap by 0.5 eV on average, and was usually too wide.", "The remaining notes are on the crystal's structure and ground state.", "The ground state's two gaps alone don't show whether spin–orbit coupling has inverted the bands.", "r²SCAN puts Cu's and Ag's filled d levels too high, so such a compound's gap is typically 0.6 to 1.1 eV too narrow, and can close.", "With spin–orbit coupling a gap in r²SCAN is usually too narrow, unless the bands are inverted, so it needn't be nearer the real one than the gap without."], "caution": "Some of these results are doubtful; see the notes after them.", "values": {"refractive_index_at_long_wavelengths": 3.62, "electronic_permittivity": 13.1, "refractive_index_at_589_nm": 4.31, "refractive_index_at_589_nm_by_polarisation": {"across c": 4.02, "along c": 4.93}, "birefringence_at_long_wavelengths": 0.149, "birefringence_at_589_nm": 0.913, "abbe_number": null, "onset_of_direct_absorption_at_1_per_μm_eV": 1.13, "onset_above_band_gap_eV": 0.54, "onset_of_direct_absorption_at_10_per_μm_eV": 1.75, "direct_absorption_at_589_nm_per_μm": 24, "efficiency_of_an_ideal_solar_cell_0.5_μm_thick_by_direct_absorption_percent": 12.7}, "structure": {"origin_choice": 2, "cell": {"a": 4.094, "c": 10.139}, "sites": [["Ag", "2a", 0.75, 0.25, 0], ["Bi", "2c", 0.25, 0.25, 0.3823], ["O", "2b", 0.75, 0.25, 0.5], ["Te", "2c", 0.25, 0.25, 0.7968]], "relaxed_in": "r²SCAN", "starting_structure": "a calculated one, made by putting other elements into a structure from the Materials Project or the Crystallography Open Database and relaxing it with the learned potential PET-OMat"}, "ground_state": {"method": "r²SCAN", "program": "dft", "energy_above_hull_meV_per_atom": 13, "magnetic_order": "none"}, "notes_on_the_results": {"notes": ["Spin–orbit coupling takes much of HSE06's least direct gap, so this spectrum, which lacks it, may be far from the real one.", "Every transition is moved up by 0.29 eV, which makes the least direct gap 0.96 eV, as in HSE06. The band gap in HSE06 is 0.59 eV, and without phonons nothing is absorbed between the two.", "The transition across r²SCAN's least direct gap, at Z, is forbidden or nearly so: its Kane energy 2|p|²/m is under 0.01 eV. The first transition at that point whose mean Kane energy is 1 eV or more lies 0.17 eV higher.", "Some polarisation reaches 1 per μm at 1.10 eV, and at 1.71 eV all of them do, a spread of 0.60 eV. By axis, it is first reached at 1.10 eV across c and 1.71 eV along c.", "Up to 8 eV, the mean ε₂, smoothed, has peaks of 21 at 3.4 eV, 15 at 4.4 eV and 7.1 at 6.8 eV.", "Light of 589 nm lies above the direct gap, so the index there is the real part of a complex one, which we haven't tested and which can change fast with the wavelength. The mean index doesn't rise from 656 nm to 486, where it is 4.46 and 3.89, so it has no Abbe number.", "Sunlight (AM1.5G) offers 62.7 mA/cm² above the band gap of 0.59 eV, of which a film 500 nm thick on a mirror, with no reflection at its front, absorbs 44.0 by direct transitions. With only the radiative loss of a perfect absorber with that gap, a film's efficiency would be 12.7%. With so indirect a gap a real film also absorbs with a phonon's help, as silicon does, and could be far more efficient.", "Spin–orbit coupling, which is left out, narrows the least direct gap by 0.45 eV, and may move the onsets by as much. A solar cell's efficiency could be far from this one.", "Spin–orbit coupling may invert these bands, which would make this spectrum's edge false."]}, "run_times": {"this_property": ["HSE06 single point with band energies (8 atoms, 147 k-points, bands at 7 k-points): 40 s on 16 vCPUs (AMD EPYC).", "HSE06 single point (8 atoms, 147 k-points): 24 s on 16 vCPUs (AMD EPYC).", "r²SCAN single point with independent-particle optics, 2 runs (8 atoms, 196 k-points): 13 s (1 k-point for the optics, 12 empty bands) and 3.1 min (33 empty bands) on 4 vCPUs (AMD EPYC).", "Together these used 30 vCPU-minutes."]}}